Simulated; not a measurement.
{"formula": "Ca4PtZn3", "space_group": "Pmm2", "property": "electron–phonon coupling and superconductivity", "method": {"name": "Harmonic phonons and their coupling to the electrons by linear response in PBEsol, with spin–orbit coupling, and then the isotropic Eliashberg equations, with an assumed μ* of 0.13, the conventional value (arXiv:cond-mat/9604124), which we take at the phonons' root mean square energy", "program": "dft", "known_error": "In our tests on 11 heavy superconductors it gave 0.4 to 3.4 times the measured transition temperatures, and typically 0.8 times."}, "notes": ["The mesh of phonons stands for a supercell 11 Å wide. The electrons' smearing of 0.4 eV, with which the phonons were calculated, can hide a weak charge-density wave. For the sums over the Fermi surface, the phonons and their coupling were interpolated onto a much denser mesh.", "A transition temperature of zero means that none was found down to 0.1 K.", "Our own script gets the gap at 0 K, which is Δ and not 2Δ, from the isotropic transition by Mitrović's fit, the coherence length from that gap, and the penetration depth from λ and the plasma energy, as means over directions for a crystal without defects.", "It's in PBEsol since we don't run r²SCAN's linear response with spin–orbit coupling."], "caution": "Some of these results are doubtful; see the notes after them.", "structure": {"cell": {"a": 4.176, "b": 4.364, "c": 11.059}, "sites": [["Ca", "1a", 0, 0, 0], ["Ca", "1b", 0, 0.5, 0.3036], ["Ca", "1c", 0.5, 0, 0.5252], ["Ca", "1d", 0.5, 0.5, 0.7981], ["Pt", "1a", 0, 0, 0.7198], ["Zn", "1b", 0, 0.5, 0.5983], ["Zn", "1c", 0.5, 0, 0.2188], ["Zn", "1d", 0.5, 0.5, 0.0938]], "relaxed_in": "r²SCAN", "starting_structure": "a calculated one from the Alexandria database"}, "values": {"electron_phonon_coupling_lambda": 0.38, "lambda_by_the_element_that_moves": {"Ca": 0.14, "Pt": 0.07, "Zn": 0.17}, "three_lowest_branches_share_of_lambda_percent": 27, "most_strongly_coupled_share_of_the_zone_that_gives_half_of_lambda_percent": 42, "superconducting_temperature_K": 0.11, "superconducting_temperature_at_other_mu_star_K": {"0.10": 0.31, "0.16": 0}, "superconducting_temperature_anisotropic_K": 0.15, "superconducting_temperature_by_mcmillans_formula_K": 0.14, "superconducting_temperature_by_allen_and_dynes_formula_K": 0.14, "superconducting_gap_meV": 0.018, "london_penetration_depth_nm": 62, "coherence_length_nm": 3700, "sommerfeld_coefficient_with_phonon_enhancement_mJ_per_K2_per_mol_of_formula_units": 19, "states_of_both_spins_at_fermi_level_per_eV_per_atom": 0.74, "plasma_energy_eV": 3.8, "root_mean_square_fermi_speed_1e6_m_per_s": 0.42, "coupling_weighted_logarithmic_mean_phonon_energy_meV": 11, "coupling_weighted_root_mean_square_phonon_energy_meV": 14, "lambda_times_mean_square_phonon_energy_meV2": 71, "phonon_energy_below_which_half_of_lambda_lies_meV": 12, "highest_phonon_energy_meV": 26}, "ground_state": {"method": "r²SCAN", "program": "dft", "energy_above_hull_meV_per_atom": 25, "magnetic_order": "none"}, "notes_on_the_results": {"notes": ["The values aren't for the structure given, but for the one to which it relaxes again in PBEsol without spin–orbit coupling, where its volume is 3.1% smaller.", "The density of states is averaged over much less than 0.1 eV, and a mean over that range differs from it.", "The anisotropic transition temperature is from equations that let the gap vary over the Fermi surface, and follow the density of states away from the Fermi level. At a quarter of that temperature, the middle 90% of the states at the Fermi level have gaps of 0.016 to 0.029 meV, a spread of 65% of their mean. With a transition under 1 K, that spread is unsure, and isn't among the values.", "With an eighth of the points on the mesh for the Fermi surface, λ comes out within 1%, and the transition within 0.1 K. The full mesh's density of states is within 3% of the converged one. The phonons' own mesh wasn't refined. The phonons were calculated directly at none of the wavevectors that would double the primitive cell, so an instability there could be missed."]}, "run_times": {"this_property": ["PBEsol single point, 2 runs (8 atoms): 7 s (50 k-points) and 21 s (432 k-points) on 4 vCPUs (Intel Xeon).", "PBEsol relaxation (8 atoms, 196 k-points, 5 steps): 19 s on 4 vCPUs (Intel Xeon).", "PBEsol+SOC DFPT electron–phonon coupling with its ground state, Boltzmann resistivity and Eliashberg equations (8 atoms, 243 k-points, 9-point q-mesh, 4,608-point fine k- and q-mesh): 42 min on 60 vCPUs (Intel Xeon).", "Together these used 42 vCPU-hours."]}}